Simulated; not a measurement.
{"formula": "KInMo2O8", "space_group": "Pnma", "property": "refractive index and optical absorption", "method": {"name": "r²SCAN by independent particles, moved to HSE06's gap, without excitons, local fields, phonons or spin–orbit coupling", "program": "dft", "known_error": "In our tests on 54 crystals with direct gaps over 1.2 eV, it missed the refractive index measured below the gap by 3% on average, while Abbe numbers were about a quarter too high, and absorption near the edge was often only half the measured."}, "notes": ["The onsets share the error of HSE06's gap. In our tests on 35 oxides of early transition metals to which it gave over 4 eV, HSE06's gap was always wider than the measured one, mostly an edge of absorption, by 1.0 eV on average.", "Coordinates of k are in the reciprocal axes of the conventional cell.", "The remaining notes are on the crystal's structure and ground state.", "In a wide-gap oxide of Ti, V, Nb, Ta, Mo or W, the gap in r²SCAN is typically 0 to 15% below the measured edge of absorption, by our tests."], "structure": {"cell": {"a": 14.821, "b": 5.878, "c": 8.781}, "sites": [["K", "4c", 0.1262, 0.25, 0.0503], ["In", "4c", 0.3937, 0.25, 0.1961], ["Mo", "4c", 0.2171, 0.25, 0.4977], ["Mo", "4c", 0.4609, 0.25, 0.7844], ["O", "4c", 0.14, 0.25, 0.3528], ["O", "4c", 0.3262, 0.25, 0.4095], ["O", "4c", 0.3516, 0.25, 0.7201], ["O", "4c", 0.4652, 0.25, 0.985], ["O", "8d", 0.0188, 0.0069, 0.7922], ["O", "8d", 0.198, 0.503, 0.6057]], "relaxed_in": "r²SCAN", "starting_structure": "a measured one from the Crystallography Open Database"}, "values": {"refractive_index_at_long_wavelengths": 1.9, "electronic_permittivity": 3.61, "refractive_index_at_589_nm": 1.94, "refractive_index_at_589_nm_by_polarisation": {"along a": 1.96, "along b": 1.92, "along c": 1.94}, "birefringence_at_long_wavelengths": 0.039, "birefringence_at_589_nm": 0.041, "abbe_number": 31, "onset_of_direct_absorption_at_1_per_μm_eV": 5.37, "onset_above_band_gap_eV": 0.07, "onset_of_direct_absorption_at_10_per_μm_eV": 5.59, "direct_absorption_at_589_nm_per_μm": 0, "efficiency_of_an_ideal_solar_cell_0.5_μm_thick_by_direct_absorption_percent": 0.0}, "ground_state": {"method": "r²SCAN", "program": "dft", "energy_above_hull_meV_per_atom": 0, "magnetic_order": "none"}, "notes_on_the_results": {"notes": ["Every transition is moved up by 1.06 eV, which makes the least direct gap 5.32 eV, as in HSE06. The band gap in HSE06 is 5.30 eV, and without phonons nothing is absorbed between the two.", "The transition across r²SCAN's least direct gap, at the zone-boundary point k = (0, 0.5, 0), is weak: its Kane energy 2|p|²/m is 0.02 eV, as a mean over polarisations (0.00 along a, 0.00 along b and 0.05 along c). Several states lie at each end, and the Kane energy is summed over those at one end. The first transition at that point whose mean Kane energy is 1 eV or more lies 0.52 eV higher.", "Some polarisation reaches 1 per μm at 5.35 eV, and at 5.49 eV all of them do, a spread of 0.14 eV. By axis, it is first reached at 5.35 eV along a, 5.49 eV along b and 5.40 eV along c.", "Up to 12 eV, the mean ε₂, smoothed by 0.1 eV, has peaks of 6.1 at 6.2 eV and 5.3 at 8.8 eV."]}, "run_times": {"this_property": ["HSE06 single point with band energies (48 atoms, 8 k-points, bands at 4 k-points): 29 s on 32 vCPUs (AMD EPYC).", "r²SCAN single point with independent-particle optics (48 atoms, 24 k-points, 12-point k-mesh for the optics, 392 bands, k·p interpolation between the k-points): 68 s on 16 vCPUs (AMD EPYC).", "r²SCAN single point with independent-particle optics (48 atoms, 24 k-points, 1 k-point for the optics, 127 empty bands): 41 s on 16 vCPUs (AMD EPYC).", "Together these used 45 vCPU-minutes."]}}